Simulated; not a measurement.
{"conductor": "Mo (bcc)", "boundary": "Σ17 (530)[001] symmetric tilt boundary", "disorientation_deg": 28.1, "guest": "Ti", "series": ["The resistance that guests add to the Σ17 (530)[001] symmetric tilt boundary of Mo (bcc)", "The resistance that Ti adds to conductors' grain boundaries"], "method": "Landauer transmission at zero bias between two semi-infinite perfect crystals, from plane-wave PAW DFT in our DFT code, in r²SCAN, PBEsol and LAK (the meta-GGA of Lebeda, Aschebrock and Kümmel), all on one structure. The junction's potential comes from a slab of 92 atoms, with about 15 Å or more of each crystal, k-points that span 38 Å or more, a Gaussian smearing of 0.1 eV and no search for lower electronic states. Each crystal's potential comes from a bulk run of its own. The plane waves fade out smoothly around 450 eV in r²SCAN, 330 eV in PBEsol and 570 eV in LAK. The conductance per area, G, is averaged over the electrons' energies at 300 K, with the atoms at rest, and is summed over 1,106 inequivalent k-points in r²SCAN, which the program refined. With G₁ and G₂ the perfect crystals' ballistic conductances, the specific resistance is 1/G − (1/G₁ + 1/G₂)/2, a formula that takes the arriving electrons' directions to be randomised. 1 fΩ m² is 10⁻¹⁵ Ω m². Those sizes and methods are of the cell with 3.46 guests per nm². The clean boundary has the same cutoffs, in its own repeat.", "structure_found_by": "The clean boundary is flat, ordered and at 0 K. 2,924 trials on interatomic potentials, ranked by the learned potential PET-MAD, proposed its forms. r²SCAN relaxed the best in a periodic bicrystal, whose boundaries are about 13 Å apart, and this is the lowest that ended soundly, or the simplest that ties with it. It was then set between two perfect crystals at r²SCAN's lattice, which were held at the offset of that bicrystal's grains, and r²SCAN relaxed the 20 Å between them again, in a slab with about 7 Å or more of each. At 1.15 guests per nm², a learned potential proposed the guest's sites, r²SCAN relaxed 6 of them, and the lowest sound one was taken. Each denser cell starts from that site in a smaller repeat, with no new search, so it needn't be the lowest form at its coverage, and whether it would form wasn't calculated. Every cell was relaxed as a bicrystal with guests at one of its two boundaries, whose grains could part and slide, and then between perfect crystals as the clean one was. The guests are an ordered array, and not a random one. The dilute guest had no moment over 0.1 μB, so no cell has spin.", "tests": "On 15 ordered grain boundaries in 11 conductors, 25 Å of each crystal in the slab changed the resistance by at most 0.5%. Relaxing a region about 10 Å thicker around each of those boundaries changed its resistance by at most 2%. As a second code, SIESTA with TBtrans repeated 200 of our smaller ordered boundaries in PBEsol, on the same structures and by the same formula. Of those, 95 had a guest, and 183 were drawn at random. It gave no result on 2 more. Our DFT code's whole resistance differed from SIESTA's by a median 1.3%, and by at most 20%. In seven null tests, in which the guest was the host's own atom in a shaken supercell, the resistance came within 1.5% of the clean boundary's, and our margin for a real change is twice that. Without the refined run, what the guests add in the main method moved by a median 0.2% of the clean boundary's resistance, and by at most 3%, in 51 cells of 19 cases. A null test at copper's coherent twin was then 3.6% off, so without that run the margin is 7% at a boundary that reflects under a tenth.", "lab_check": "We found no usable measurement of what a known amount of an impurity adds to a boundary's resistance. On elemental metals' clean boundaries this method missed its lab check, as in earlier studies, since real polycrystals resisted up to several times as much.", "the_dilute_site": {"about": "In r²SCAN, PBEsol and RPBE, on r²SCAN's structures, scaled to each method's lattice, at a fixed length and at 0 K. A negative energy favours the boundary over the guest's lowest site in the bulk. In 20 tests, twice the area moved such an energy by about 0.04 eV on average (3 to 6% of the mean size), and by 0.2 eV at most. The lab check above isn't of these energies.", "sort": "in place of Mo", "distance_from_the_boundary's_plane_A": 3.02, "segregation_energy_eV": {"r²SCAN": 0.08, "PBEsol": 0.11, "RPBE": 0.09}}, "by_coverage": [{"guests_per_nm2": 1.15, "guests'_spacing_along_their_rows_and_between_those_A": [9.5, 9.2], "doubts": ["Some of these results are doubtful; see the notes after them."], "results": {"r²SCAN": {"specific_resistance_fOhm_m2": 0.923, "conductance_per_fOhm_m2": 0.5687, "perfect_crystal's_ballistic_conductance_per_fOhm_m2": 1.2, "percent_of_channels_reflected": 52.5, "program's_estimate_of_the_k_sum's_error_in_the_conductance_percent": 0.8}, "PBEsol": {"specific_resistance_fOhm_m2": 0.867, "conductance_per_fOhm_m2": 0.5968, "perfect_crystal's_ballistic_conductance_per_fOhm_m2": 1.24, "percent_of_channels_reflected": 51.7, "program's_estimate_of_the_k_sum's_error_in_the_conductance_percent": 0.8}, "LAK": {"specific_resistance_fOhm_m2": 1.0, "conductance_per_fOhm_m2": 0.5354, "perfect_crystal's_ballistic_conductance_per_fOhm_m2": 1.15, "percent_of_channels_reflected": 53.6, "program's_estimate_of_the_k_sum's_error_in_the_conductance_percent": 0.8}}, "clean_boundary's_specific_resistance_fOhm_m2": {"r²SCAN": 0.861, "PBEsol": 0.811, "LAK": 0.937}, "added_resistance_fOhm_m2": {"r²SCAN": 0.062, "PBEsol": 0.056, "LAK": 0.065}, "added_as_percent_of_the_clean": {"r²SCAN": 7, "PBEsol": 7, "LAK": 7}, "agreement": "All 3 methods with a value have it raise the resistance, by 7%.", "in_r²SCAN": {"guest's_neighbours_within_1.25_times_its_shortest_bonds_A": {"Mo": [2.68, 2.75, 2.75, 2.75, 2.78, 2.8, 2.82, 3.03, 3.03, 3.05, 3.14, 3.15, 3.18, 3.18]}, "widening_over_the_clean_boundary_A": 0.0, "grains'_slide_from_the_start_A": 0.02, "largest_change_in_a_distance_under_3.5_A_from_the_start_A": 0.03, "guest's_Bader_charge_e": 1.22}, "notes_on_the_results": {"doubts": ["In r²SCAN and PBEsol and LAK this cell or the clean one lacks the second, refined self-consistent run, so their difference is less sure."]}}, {"guests_per_nm2": 3.46, "guests'_spacing_along_their_rows_and_between_those_A": [3.2, 9.2], "doubts": ["Some of these results are doubtful; see the notes after them."], "results": {"r²SCAN": {"specific_resistance_fOhm_m2": 1.04, "conductance_per_fOhm_m2": 0.5344, "perfect_crystal's_ballistic_conductance_per_fOhm_m2": 1.2, "percent_of_channels_reflected": 55.4, "program's_estimate_of_the_k_sum's_error_in_the_conductance_percent": 0.9}, "PBEsol": {"specific_resistance_fOhm_m2": 0.976, "conductance_per_fOhm_m2": 0.5605, "perfect_crystal's_ballistic_conductance_per_fOhm_m2": 1.24, "percent_of_channels_reflected": 54.7, "program's_estimate_of_the_k_sum's_error_in_the_conductance_percent": 0.9}, "LAK": {"specific_resistance_fOhm_m2": 1.13, "conductance_per_fOhm_m2": 0.5007, "perfect_crystal's_ballistic_conductance_per_fOhm_m2": 1.16, "percent_of_channels_reflected": 56.7, "program's_estimate_of_the_k_sum's_error_in_the_conductance_percent": 0.9}}, "clean_boundary's_specific_resistance_fOhm_m2": {"r²SCAN": 0.861, "PBEsol": 0.811, "LAK": 0.937}, "added_resistance_fOhm_m2": {"r²SCAN": 0.177, "PBEsol": 0.165, "LAK": 0.196}, "added_as_percent_of_the_clean": {"r²SCAN": 21, "PBEsol": 20, "LAK": 21}, "agreement": "All 3 methods with a value have it raise the resistance, by 20% to 21%.", "in_r²SCAN": {"guest's_neighbours_within_1.25_times_its_shortest_bonds_A": {"Mo": [2.69, 2.75, 2.76, 2.76, 2.79, 2.82, 2.82, 3.03, 3.05, 3.08, 3.18, 3.18], "Ti": [3.15, 3.15]}, "widening_over_the_clean_boundary_A": 0.0, "grains'_slide_from_the_start_A": 0.04, "largest_change_in_a_distance_under_3.5_A_from_the_start_A": 0.06, "guest's_Bader_charge_e": 1.19}, "notes_on_the_results": {"doubts": ["In r²SCAN and PBEsol and LAK this cell or the clean one lacks the second, refined self-consistent run, so their difference is less sure."]}}], "the_boundary": {"about": "In r²SCAN, for the clean boundary in the periodic bicrystal. A bond joins atoms within 3.8 Å. An atom is disturbed if its neighbours lie, as a root mean square, over a tenth of the shortest bond from their places in either grain.", "lattice_constants_A": [3.151, 3.151, 3.151], "energy_J_m2": 2.053, "excess_volume_A3_per_A2": 0.22, "repeat's_area_A2": 28.9, "the_boundary's_plane_is": "a glide plane", "disturbed_atoms_per_nm2": 34.6, "net_bonds_missing_per_nm2": 6.9, "shortest_distances_A": {"bicrystal": {"Mo–Mo": 2.45}, "bulk": {"Mo–Mo": 2.73}}}, "structure_at_3.46_guests_per_nm2": {"guest's_place_among_the_atoms_between_counted_from_0": 12, "repeat_in_the_plane_A": [[3.1508, 0.0, 0.0], [-1.5754, 9.186, 0.0]], "lower_crystal": {"fills_the_heights_below_A": 3.35, "vectors_A": [[3.1508, 0.0, 0.0], [1.5754, 9.186, 0.0], [1.5754, 2.1614, 0.5404]], "atoms_A": [["Mo", 0.397, 1.209, 6.322]]}, "atoms_between_A": [["Mo", -1.177, 8.775, 3.62], ["Mo", 1.972, 1.743, 4.167], ["Mo", 0.396, 3.912, 4.7], ["Mo", 1.973, 6.072, 5.24], ["Mo", 0.399, 8.227, 5.794], ["Mo", 0.4, 1.215, 6.322], ["Mo", 1.971, 3.363, 6.857], ["Mo", 0.403, 5.54, 7.405], ["Mo", -1.162, 7.7, 7.932], ["Mo", 1.972, 0.655, 8.492], ["Mo", 0.371, 2.83, 9.007], ["Mo", 1.959, 4.981, 9.524], ["Ti", 0.471, 7.135, 10.16], ["Mo", 0.468, 0.169, 10.62], ["Mo", 1.877, 2.278, 11.239], ["Mo", 0.276, 4.447, 11.581], ["Mo", -0.861, 6.642, 12.591], ["Mo", 0.641, 8.847, 12.655], ["Mo", 1.449, 4.228, 13.717], ["Mo", -0.049, 2.04, 13.812], ["Mo", -0.522, 8.996, 14.802], ["Mo", 1.093, 6.849, 15.138], ["Mo", -0.314, 4.694, 15.769], ["Mo", 1.25, 2.502, 16.234], ["Mo", 2.737, 0.38, 16.835], ["Mo", -0.415, 7.365, 17.369], ["Mo", 1.188, 5.219, 17.89], ["Mo", -0.381, 3.059, 18.425], ["Mo", 1.19, 0.903, 18.977], ["Mo", 1.185, 7.919, 19.508], ["Mo", -0.385, 5.76, 20.058], ["Mo", 1.188, 3.599, 20.59], ["Mo", 2.761, 1.44, 21.131], ["Mo", -0.392, 8.464, 21.675], ["Mo", 1.185, 6.301, 22.212], ["Mo", -0.385, 4.139, 22.756]], "upper_crystal": {"fills_the_heights_above_A": 23.026, "vectors_A": [[-3.1508, 0.0, 0.0], [-1.5754, -9.186, 0.0], [-1.5754, -2.1614, 0.5404]], "atoms_A": [["Mo", -0.388, 5.761, 20.054]]}}, "notes_on_the_results": {"doubts": ["In r²SCAN the guest hardly binds to this boundary, if at all, so it wouldn't gather there. Its site lies 3.0 Å from the plane, inside a grain."]}, "run_times": ["r²SCAN relaxation between two leads, in our DFT code (62 atoms): 21 s on one H200.", "r²SCAN relaxation of a bicrystal and its third vector, in our DFT code, 2 runs (144 atoms): 219 to 469 s each on 32 vCPUs (AMD EPYC 9755, Intel Xeon).", "r²SCAN relaxation between two leads, in our DFT code, 2 runs (62 to 186 atoms): 73 to 1,362 s each on 32 vCPUs (AMD EPYC, AMD EPYC 9755).", "r²SCAN transmission in our DFT code, in which at least one calculation stopped for want of memory (276 atoms): 1,329 s on 32 vCPUs (AMD EPYC 9755).", "r²SCAN transmission in our DFT code, 2 runs (92 to 276 atoms): 106 to 562 s each on one H100.", "PBEsol transmission in our DFT code, 3 runs (92 to 276 atoms): 920 to 12,125 s each on 32 vCPUs (AMD EPYC, AMD EPYC 9755, Intel Xeon).", "LAK transmission in our DFT code, in which at least one calculation stopped for want of memory: 1,003 s on 32 vCPUs (Intel Xeon).", "LAK transmission in our DFT code (276 atoms): 620 s on one H100.", "LAK transmission in our DFT code, 2 runs (92 atoms): 1,602 to 3,546 s each on 32 vCPUs (AMD EPYC, AMD EPYC 9755).", "r²SCAN relaxation of a bicrystal and its third vector, in our DFT code, 2 runs (48 atoms): 49 to 139 s each on 16 vCPUs (Intel Xeon 6975P-C).", "r²SCAN transmission in our DFT code (92 atoms): 3,062 s on 32 vCPUs (Intel Xeon)."]}